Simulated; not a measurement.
{"formula": "MgZn3S4", "space_group": "Pm", "property": "band gap", "method": {"name": "HSE06, without phonons or spin–orbit coupling, but for the values that name the coupling", "program": "dft", "known_error": "In our tests on 150 semiconductors to which it gave 1 to 4 eV, HSE06 missed the measured gap by 0.3 eV on average, and was up to about 1 eV too narrow in ionic ones."}, "structure": {"cell": {"a": 6.308, "b": 3.856, "c": 6.694, "beta": 90.03}, "sites": [["Mg", "1a", 0, 0, 0], ["Zn", "1a", 0.4992, 0, 0.6632], ["Zn", "1b", 0.4993, 0.5, 0.17], ["Zn", "1b", 1, 0.5, 0.5004], ["S", "1a", 0.1276, 0, 0.6577], ["S", "1a", 0.6125, 0, 0.9988], ["S", "1b", 0.1301, 0.5, 0.1768], ["S", "1b", 0.6271, 0.5, 0.5006]], "relaxed_in": "r²SCAN", "starting_structure": "a calculated one from the Alexandria database"}, "values": {"band_gap_eV": 3.58, "gap_type": "direct", "valence_top_at": "Γ", "conduction_bottom_at": "Γ", "least_direct_gap_eV": 3.58, "band_gap_with_spin_orbit_eV": 3.57}, "measured": ["Measured on Zn0.75Mg0.25S (alloy, P63mc): band gap 3.95 eV (film, 300 K, optical transmission)."], "ground_state": {"method": "r²SCAN", "program": "dft", "energy_above_hull_meV_per_atom": 19, "band_gap_eV": 2.94, "magnetic_order": "none"}, "notes_on_the_results": {"notes": ["The gap with spin–orbit coupling is HSE06's, less the 0.01 eV that the coupling takes from the gap in r²SCAN on this structure."]}, "run_times": {"this_property": ["HSE06 single point with band energies (8 atoms, 54 k-points, bands at 2 k-points): 14 s on 16 vCPUs (AMD EPYC).", "r²SCAN+SOC single point with band energies (8 atoms, 54 k-points, with a search for the band edges over many further k-points): 19 s on 16 vCPUs (AMD EPYC).", "Together these used 8.8 vCPU-minutes.", "Of these, the runs added for a study of the band edges with spin–orbit coupling (methods run: r²SCAN+SOC) used 5.1 vCPU-minutes.", "A calculation may also rest on runs that weren't added for it."]}}